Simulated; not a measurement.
{"material": "amorphous Si₀.₉Sn₀.₁O₂ on GaN", "family": "amorphous insulators on GaN and silicon carbide", "design": {"channel": "GaN", "host": "Si", "guest": "Sn", "share": 0.1, "nitrogen": 0}, "what": "band alignment of amorphous Si₀.₉Sn₀.₁O₂ on GaN(0001)", "method": "The line-up is the mean of 10 stacks in r²SCAN, and the insulator's edges are the median of 6 vibrating cells in dielectric-dependent PBE0. All were quenched with the learned potential PET-MAD. The channel's edges are HSE06's, with spin–orbit coupling. The code is our DFT code, but for the channel's lattice and spin–orbit shift and the permittivity, which are VASP's. The interfaces are abrupt, with no interlayer. A stack has a gap if r²SCAN gives it over 0.3 eV at its one k-point. The others are averaged in, and the barriers are unsound if they are the majority. The optical permittivity is from r²SCAN in VASP.", "check_against_measurements": {"summary": "Barriers for holes were compared with 18 photoemission values from three groups, mostly of simple oxides on GaN. A change of insulator within one group's values was 0.63 eV off, against 1.03 eV for predicting no change, but among the metal oxides alone it was hardly better than predicting no change. Barriers for electrons failed the same check (1.6 eV off, no better than no change), and oxynitrides, the interface's own dipole and the other properties are unchecked.", "properties": {"barrier for holes": {"bar": "missed, with an error in a change of 0.63 eV, where 0.5 was allowed and predicting no change gives 1.03", "least_change_taken_as_resolved": "0.65 eV"}}, "failed": {"barrier for electrons": "an error in a change of 1.63 eV, against a bar of 0.50 and 1.60 for predicting no change"}}, "known_limit": "Against 12 measured cases on GaN and SiC, ten of this method's conduction edges were within about 0.8 eV, as often high as low. MgO's was about 3 eV too low, and that of an oxide of Al and Ti 1.5 eV too high. So a change in the barrier for electrons between insulators was no better than predicting none.", "caveats": ["By our own rule, a cell is partly crystallised if its cations' strongest Bragg peak is over half a perfect crystal's. Glassy ones have 0.15 to 0.4 of it, and some lie between.", "The hybrid's gaps of these glasses can miss those of real films by about 2 eV either way. Silica's is 9.9 eV against a measured 8.9 (Afanas'ev and Stesmans, 2000), and MgO's barriers on GaN are 2.3 eV for holes and 0.1 for electrons, against a measured 1.2 and 2.8 (Supardan and colleagues, 2019)."], "against_photoemission": "This very pair wasn't compared. In the check's SiO₂ on GaN, the barrier for holes is within 0.1 eV of the median of 2 series of measurements (whose values span 1.2 eV). This design may miss by another amount.", "percent_of_stacks_with_a_gap": 30.0, "channel_gap_ev": 3.154, "values": {"electron_barrier_ev": null, "hole_barrier_ev": null, "insulator_gap_ev": 9.52, "density_g_cm3": 2.541, "optical_permittivity": 2.222}, "standard_errors_of_sampling": {"electron_barrier_ev": 0.603, "hole_barrier_ev": 0.255, "insulator_gap_ev": 0.486, "density_g_cm3": 0.052, "optical_permittivity": 0.029}, "partly_crystallised_but_counted_with_the_rest": {"stacks": "0 of 10", "cells_of_the_glass": "0 of 6"}, "definitions": "The barrier for holes is the channel's valence edge less the insulator's, and that for electrons is the insulator's conduction edge less the channel's. By our own rule, the glass's valence edge passes over one filled level for every 20 anions, which in oxides usually puts it 0.2 to 0.7 eV under the highest, and with nitrogen can put it further. Its conduction edge passes over up to as many empty levels that are spread over fewer than ten atoms.", "notes_on_the_results": {"why_null": "Most of this design's stacks have no gap, so charge can cross their interfaces and pin the line-up. The mean barriers are left null, as are those of each stack with no gap."}, "run_times": ["r²SCAN and HSE06 on the channel's crystal in our DFT code (4 atoms): 11 s on 16 vCPUs (Intel Xeon).", "melt, quench and vibrations of the glass with PET-MAD, 6 runs (117 atoms): 1,488 to 1,783 s each on 4 vCPUs (Intel Xeon).", "r²SCAN relaxation of the glass in our DFT code, 6 runs (117 atoms): 205 to 580 s each on 16 vCPUs (AMD EPYC, Intel Xeon).", "levels of the glass in our DFT code, once with HSE06 and twice with dielectric-dependent PBE0, 6 runs (117 atoms): 222 to 464 s each on 16 vCPUs (AMD EPYC).", "melt and quench of the insulator on the channel with PET-MAD, 10 runs (297 atoms): 711 to 2,022 s each on 16 vCPUs (AMD EPYC, Intel Xeon).", "r²SCAN relaxation of the stack in our DFT code, 10 runs (387 atoms): 517 to 1,446 s each on 16 vCPUs (AMD EPYC, Intel Xeon)."]}